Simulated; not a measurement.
{"formula": "CsVOF3", "space_group": "Pbam", "property": "band gap and magnetic moments under pressure", "method": {"name": "r²SCAN+U (U = 1 eV on V), from cells of slightly less and more volume with the shape and atoms relaxed, at 0 K", "program": "dft", "known_error": "In our tests of r²SCAN on nine mostly stiff crystals without moments, the gap's dE/d ln V was on average 1.0 eV from the measured one and its dE/dP 7 meV per GPa, though a soft crystal's error per GPa can be many times that, and those tests say nothing of a magnet's slopes."}, "notes": ["The remaining notes are on the crystal's structure and ground state.", "In our tests on five chlorides and bromides, the gap in r²SCAN with a U was up to 1.5 eV too narrow. We have tested no fluoride, whose gap may be several eV too narrow.", "r²SCAN+U can choose the wrong magnetic order, or give one to a crystal that really has none.", "A U can give moments to a compound with one d electron that really has none, as it does the metal SrVO₃, and VO₂, whose ions really pair."], "caution": "Some of these results are doubtful; see the notes after them.", "values": {"gap_slope_with_pressure_meV_per_GPa": -9.0, "gap_slope_with_log_volume_eV": 0.26, "least_direct_gap_slope_with_log_volume_eV": 0.26, "log_moment_slope_with_log_volume": 0.11, "hydrostatic_bulk_modulus_GPa": 29.6}, "structure": {"cell": {"a": 9.118, "b": 11.584, "c": 3.909}, "sites": [["Cs", "4g", 0.007, 0.1981, 0], ["V", "4h", 0.1777, 0.5317, 0.5], ["O", "4h", 0.165, 0.9703, 0.5], ["F", "4g", 0.1517, 0.5455, 0], ["F", "4h", 0.0451, 0.3999, 0.5], ["F", "4h", 0.2245, 0.6898, 0.5]], "relaxed_in": "r²SCAN+U (U = 1 eV on V)", "starting_structure": "a measured one from the Crystallography Open Database"}, "ground_state": {"method": "r²SCAN+U", "program": "dft", "energy_above_hull_meV_per_atom": 0, "band_gap_eV": 2.51, "magnetic_order": "antiferromagnetic"}, "notes_on_the_results": {"notes": ["With 2% less and more volume (steps of 0.02 in ln V), and the shape and atoms relaxed, in the same magnetic order, the pressure changes by +0.63 and −0.55 GPa, which is a bulk modulus of 29.6 GPa. Each 1% of volume changes a by 0.24%, b by 0.64% and c by 0.12%.", "The r²SCAN+U gap changes by −5 meV when squeezed and by +6 meV when stretched, so dE/d ln V is 0.26 eV and dE/dP is −9.0 meV per GPa.", "The gap stays direct, so the least direct gap has nearly the same slope.", "The integral of the spin density's size, which is 0.22 μB per atom, changes by −0.22% when squeezed and by +0.23% when stretched, so d ln m/d ln V is 0.11.", "A slope of under 1 eV in the volume is within the method's error, so even its sign is unsure."]}, "run_times": {"this_property": ["r²SCAN+U relaxation in a fixed cell, 7 runs (48 atoms, 48 k-points, spin-polarised): from 59 s (4 steps) to 96 s (5 steps) on 16 vCPUs (AMD EPYC), summing to 9.3 min.", "r²SCAN+U single point with band energies, 3 runs (48 atoms, 48 k-points, spin-polarised): from 45 s (bands at 14 k-points) to 55 s (bands at 13 k-points) on 16 vCPUs (AMD EPYC), summing to 2.4 min.", "Together these used 3.1 vCPU-hours."]}}